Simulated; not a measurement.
{"material": "amorphous La₀.₉Zr₀.₁O₁.₅₅ on GaAs", "family": "amorphous insulators on silicon, germanium and other cubic channels", "design": {"channel": "GaAs", "host": "La", "guest": "Zr", "share": 0.1, "nitrogen": 0}, "what": "one cell of amorphous La₀.₉Zr₀.₁O₁.₅₅", "formula": "La32Zr4O56", "method": "Quenched from the melt with the learned potential PET-MAD, which also gave the vibrations, and relaxed with its cell in r²SCAN (our DFT code). The gap with vibrations is from one snapshot, so its difference from the gap at rest is noisy. A gap is at Γ. It passes over one filled level for every 20 anions, and up to as many empty ones that are spread over fewer than ten atoms. The optical permittivity is from r²SCAN in VASP.", "check_against_measurements": {"summary": "This method failed its check, against internal photoemission from one group on 12 channels and photoemission from seven groups on silicon. Between channels, a change in the insulator's conduction edge over the channel's valence edge was 0.68 eV off (root mean square), where 0.5 was allowed and predicting no change gives 0.70. A change of insulator was 0.69 eV off for electrons, against 0.64, and 0.87 for holes, against 0.92. Without silica, both were about twice as far off as predicting no change. Against internal photoemission, the conduction edges of insulators other than silica lay 0.5 eV too low on silicon, on average, and 0.5 eV too high on germanium. Barriers for holes were 0.7 eV too high on average, and Al₂O₃'s and HfO₂'s on silicon 0.9 to 2.3 eV too high. Nine of the alloy channels weren't compared, SiGe among them. The channel's gap, which the barrier for electrons subtracts, is unchecked, as are the density, the permittivity and the bonds.", "properties": {}}, "caveats": ["By our own rule, a cell is partly crystallised if its cations' strongest Bragg peak is over half a perfect crystal's. Glassy ones have 0.15 to 0.4 of it, and some lie between.", "The hybrid's gaps of these glasses can miss those of real films by about 2 eV either way. Silica's is 9.9 eV against a measured 8.9 (Afanas'ev and Stesmans, 2000)."], "quench_ps": 13.8, "partly_crystallised": true, "density_g_cm3": 5.951, "optical_permittivity_zz": 4.222, "gap_ev": {"r2scan": 3.752, "hse06": 4.738, "dielectric_dependent_pbe0": 5.368, "dielectric_dependent_pbe0_with_vibrations": 4.884}, "cations": {"La": {"anions_around": 6.281, "median_bond_angstrom": 2.448}, "Zr": {"anions_around": 5.75, "median_bond_angstrom": 2.091}}, "largest_force_left_ev_angstrom": 0.03, "structure_from_learned_potential": {"lattice_angstrom": [[11.616, 0.0, 0.0], [0.0, 11.616, 0.0], [0.0, 0.0, 11.616]], "sites_fractional": [["La", 0.9243, 0.0211, 0.552], ["Zr", 0.1696, 0.4678, 0.7877], ["La", 0.3982, 0.4696, 0.9927], ["La", 0.5043, 0.3023, 0.7455], ["O", 0.9677, 0.4956, 0.513], ["La", 0.9698, 0.6499, 0.6651], ["La", 0.5878, 0.225, 0.087], ["La", 0.8389, 0.2378, 0.2689], ["O", 0.2028, 0.3737, 0.9303], ["La", 0.8119, 0.4182, 0.9135], ["O", 0.8664, 0.29, 0.7632], ["O", 0.4452, 0.1497, 0.6], ["La", 0.9114, 0.3164, 0.5698], ["Zr", 0.5689, 0.9282, 0.9462], ["O", 0.6764, 0.2717, 0.9062], ["O", 0.5553, 0.4962, 0.7037], ["O", 0.7269, 0.947, 0.8745], ["La", 0.731, 0.7958, 0.52], ["O", 0.0965, 0.341, 0.6937], ["O", 0.2831, 0.1011, 0.2039], ["La", 0.2446, 0.2174, 0.6122], ["O", 0.4832, 0.4997, 0.4512], ["La", 0.4709, 0.937, 0.661], ["O", 0.6641, 0.9841, 0.594], ["O", 0.9452, 0.3229, 0.0071], ["Zr", 0.8936, 0.8802, 0.826], ["Zr", 0.0054, 0.851, 0.3307], ["O", 0.8294, 0.7106, 0.8497], ["La", 0.6098, 0.1448, 0.4755], ["La", 0.2555, 0.78, 0.8664], ["O", 0.4408, 0.2856, 0.9476], ["La", 0.7275, 0.13, 0.7774], ["O", 0.0281, 0.2719, 0.2772], ["La", 0.1098, 0.355, 0.1154], ["O", 0.7934, 0.4012, 0.378], ["O", 0.0779, 0.5222, 0.2591], ["La", 0.2202, 0.8107, 0.4989], ["La", 0.3843, 0.5866, 0.6411], ["O", 0.6637, 0.2824, 0.6116], ["La", 0.64, 0.6671, 0.7888], ["O", 0.3288, 0.3903, 0.69], ["O", 0.4926, 0.8148, 0.8421], ["O", 0.9361, 0.7563, 0.2018], ["O", 0.0293, 0.7169, 0.4411], ["O", 0.8832, 0.8401, 0.6478], ["O", 0.5451, 0.7386, 0.5939], ["O", 0.9187, 0.0484, 0.7665], ["O", 0.2956, 0.9239, 0.0089], ["O", 0.052, 0.177, 0.5338], ["O", 0.2217, 0.122, 0.7857], ["La", 0.3196, 0.1243, 0.9575], ["La", 0.7954, 0.9268, 0.1578], ["O", 0.3988, 0.8872, 0.4188], ["La", 0.1416, 0.1293, 0.343], ["O", 0.013, 0.5347, 0.8387], ["O", 0.6059, 0.555, 0.9457], ["O", 0.2926, 0.4524, 0.1622], ["O", 0.5368, 0.4283, 0.1467], ["O", 0.8434, 0.8997, 0.3854], ["O", 0.2538, 0.3046, 0.4169], ["O", 0.171, 0.5832, 0.6387], ["La", 0.4849, 0.6993, 0.3866], ["O", 0.5573, 0.2246, 0.3003], ["O", 0.8167, 0.1595, 0.4504], ["O", 0.7498, 0.1135, 0.1394], ["O", 0.3107, 0.5841, 0.8376], ["O", 0.1545, 0.7066, 0.0313], ["O", 0.5023, 0.0388, 0.0686], ["O", 0.7692, 0.6186, 0.623], ["O", 0.825, 0.5465, 0.105], ["O", 0.2878, 0.6369, 0.4172], ["La", 0.3845, 0.9384, 0.2087], ["La", 0.1036, 0.952, 0.08], ["O", 0.6433, 0.8216, 0.0719], ["O", 0.9262, 0.8902, 0.0027], ["O", 0.0529, 0.8015, 0.8198], ["La", 0.8919, 0.5715, 0.3157], ["O", 0.3108, 0.8083, 0.6711], ["La", 0.6665, 0.4785, 0.5216], ["La", 0.1533, 0.4829, 0.453], ["La", 0.2286, 0.6528, 0.2046], ["La", 0.0383, 0.2045, 0.8489], ["O", 0.9913, 0.0123, 0.2353], ["O", 0.0887, 0.9564, 0.4586], ["O", 0.1237, 0.1407, 0.0192], ["O", 0.5241, 0.0592, 0.8262], ["La", 0.9621, 0.6726, 0.0033], ["O", 0.4304, 0.7083, 0.1962], ["O", 0.1798, 0.8512, 0.2577], ["La", 0.6342, 0.6134, 0.1286], ["La", 0.4192, 0.3693, 0.3072], ["O", 0.6892, 0.6548, 0.362]]}, "structure_after_r2scan": {"lattice_angstrom": [[12.677, -0.098, 0.072], [-0.098, 11.296, -0.134], [0.072, -0.134, 11.121]], "sites_fractional": [["La", 0.9079, 0.0112, 0.5484], ["Zr", 0.1782, 0.4871, 0.7989], ["La", 0.3767, 0.4838, 0.01], ["La", 0.5632, 0.3589, 0.7996], ["O", 0.9765, 0.4944, 0.5142], ["La", 0.964, 0.6466, 0.6689], ["La", 0.5841, 0.1855, 0.0959], ["La", 0.8663, 0.2149, 0.2544], ["O", 0.2189, 0.3743, 0.9336], ["La", 0.8329, 0.3925, 0.94], ["O", 0.8866, 0.2952, 0.7647], ["O", 0.4669, 0.1277, 0.5713], ["La", 0.8775, 0.3261, 0.559], ["Zr", 0.5759, 0.9045, 0.9455], ["O", 0.6918, 0.2498, 0.925], ["O", 0.5741, 0.5281, 0.6904], ["O", 0.7296, 0.9206, 0.8752], ["La", 0.7199, 0.7873, 0.5049], ["O", 0.1605, 0.3616, 0.6702], ["O", 0.2282, 0.1346, 0.1915], ["La", 0.3282, 0.2511, 0.6259], ["O", 0.4656, 0.4927, 0.4628], ["La", 0.4795, 0.9326, 0.6433], ["O", 0.6648, 0.9843, 0.5813], ["O", 0.927, 0.2966, 0.0753], ["Zr", 0.892, 0.8782, 0.8311], ["Zr", 0.0109, 0.8474, 0.3324], ["O", 0.8516, 0.6878, 0.8498], ["La", 0.6228, 0.1532, 0.461], ["La", 0.2251, 0.8001, 0.8564], ["O", 0.4504, 0.2944, 0.9897], ["La", 0.7236, 0.1089, 0.772], ["O", 0.0375, 0.3015, 0.3166], ["La", 0.111, 0.3337, 0.1135], ["O", 0.7922, 0.3939, 0.3672], ["O", 0.0517, 0.5294, 0.1619], ["La", 0.2214, 0.8055, 0.5028], ["La", 0.4095, 0.6062, 0.6581], ["O", 0.6686, 0.2919, 0.6196], ["La", 0.6777, 0.665, 0.7906], ["O", 0.3867, 0.4111, 0.7453], ["O", 0.5196, 0.7839, 0.8327], ["O", 0.9313, 0.7493, 0.2058], ["O", 0.0635, 0.6909, 0.3958], ["O", 0.861, 0.8275, 0.6499], ["O", 0.5386, 0.744, 0.556], ["O", 0.9091, 0.044, 0.7679], ["O", 0.2706, 0.9554, 0.9932], ["O", 0.0185, 0.1816, 0.5627], ["O", 0.245, 0.127, 0.7538], ["La", 0.3001, 0.1524, 0.9489], ["La", 0.7966, 0.9009, 0.1649], ["O", 0.3765, 0.8802, 0.4085], ["La", 0.1308, 0.1411, 0.3772], ["O", 0.0299, 0.5207, 0.8488], ["O", 0.6494, 0.5081, 0.9237], ["O", 0.2695, 0.453, 0.1765], ["O", 0.493, 0.5131, 0.1853], ["O", 0.8513, 0.8782, 0.3849], ["O", 0.2582, 0.2965, 0.4379], ["O", 0.1669, 0.6073, 0.6512], ["La", 0.4596, 0.6873, 0.3507], ["O", 0.5364, 0.239, 0.2928], ["O", 0.8115, 0.1558, 0.4552], ["O", 0.7297, 0.0879, 0.1838], ["O", 0.2943, 0.607, 0.863], ["O", 0.1351, 0.7518, 0.0362], ["O", 0.4979, 0.0031, 0.079], ["O", 0.7718, 0.6043, 0.5984], ["O", 0.825, 0.5385, 0.108], ["O", 0.2858, 0.6288, 0.415], ["La", 0.3475, 0.9442, 0.2031], ["La", 0.0916, 0.9782, 0.0778], ["O", 0.6521, 0.7959, 0.0705], ["O", 0.9244, 0.8941, 0.0105], ["O", 0.0422, 0.8116, 0.8008], ["La", 0.9141, 0.5453, 0.3001], ["O", 0.3258, 0.8116, 0.6732], ["La", 0.6493, 0.4846, 0.4912], ["La", 0.1522, 0.472, 0.4814], ["La", 0.1978, 0.6588, 0.2084], ["La", 0.0573, 0.1951, 0.7729], ["O", 0.9846, 0.0295, 0.2537], ["O", 0.0716, 0.9381, 0.4831], ["O", 0.1117, 0.1491, 0.969], ["O", 0.5514, 0.0428, 0.8309], ["La", 0.9733, 0.6634, 0.0116], ["O", 0.3674, 0.7432, 0.1765], ["O", 0.1641, 0.8759, 0.2612], ["La", 0.6539, 0.5972, 0.1291], ["La", 0.3976, 0.37, 0.3066], ["O", 0.6657, 0.6524, 0.3429]]}, "run_times": ["r²SCAN and HSE06 on the channel's crystal in our DFT code (8 atoms): 46 s on 16 vCPUs (Intel Xeon).", "melt, quench and vibrations of the glass with PET-MAD, 6 runs (92 atoms): 1,346 to 2,226 s each on 4 vCPUs (AMD EPYC).", "r²SCAN relaxation of the glass in our DFT code, 6 runs (92 atoms): 296 to 988 s each on 16 vCPUs (AMD EPYC, Intel Xeon).", "levels of the glass in our DFT code, once with HSE06 and twice with dielectric-dependent PBE0, 6 runs (92 atoms): 270 to 587 s each on 16 vCPUs (AMD EPYC, Intel Xeon).", "melt and quench of the insulator on the channel with PET-MAD, 10 runs (220 atoms): 519 to 2,746 s each on 16 vCPUs (AMD EPYC, Intel Xeon).", "r²SCAN relaxation of the stack in our DFT code, 10 runs (220 atoms): 257 to 1,021 s each on 16 vCPUs (AMD EPYC, Intel Xeon)."]}